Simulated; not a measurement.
{"formula": "PbGe3Br8", "space_group": "R-3m", "property": "refractive index and optical absorption", "method": {"name": "r²SCAN+rVV10 by independent particles, moved to HSE06's gap, without excitons, local fields, phonons or spin–orbit coupling", "program": "dft", "known_error": "In our tests on 54 crystals with direct gaps over 1.2 eV, it missed the refractive index measured below the gap by 3% on average, while Abbe numbers were about a quarter too high, and absorption near the edge was often only half the measured."}, "notes": ["Local fields would lower the index and the absorption most for light polarised perpendicular to its layers. In our tests on four layered semiconductors, that index less the one within the layers was 0.2 to 0.6 too high, so a large birefringence may be half the real one, and a small one many times too small or of the wrong sign. If p, d or f levels of Pb form a band edge, spin–orbit coupling mixes them, which can brighten a weak or forbidden transition, though not one that parity forbids, and can shrink the spread between polarisations.", "The onsets share the error of HSE06's gap. In our tests on 31 oxides and halides of Zn, Cd, Ga, In, Ge, Sn or Sb, HSE06's gap was nearly always narrower than the measured one, by 0.55 eV on average.", "In our tests on five halides of Tl or Pb, HSE06's gap with the coupling was 0.4 to 1.0 eV narrower than the measured one.", "Coordinates of k are in the reciprocal axes of the conventional cell.", "The remaining notes are on the crystal's structure and ground state.", "Without spin–orbit coupling, the gap in r²SCAN+rVV10 of a halide of Tl or Pb is typically about 10% too narrow."], "caution": "Some of these results are doubtful; see the notes after them.", "structure": {"cell": {"a": 8.192, "c": 19.1}, "sites": [["Pb", "3a", 0, 0, 0], ["Ge", "9e", 0.5, 0, 0], ["Br", "6c", 0, 0, 0.2503], ["Br", "18h", 0.1564, 0.8436, 0.5808]], "relaxed_in": "r²SCAN+rVV10", "starting_structure": "a calculated one from the Alexandria database"}, "values": {"refractive_index_at_long_wavelengths": 2.35, "electronic_permittivity": 5.54, "refractive_index_at_589_nm": 2.5, "refractive_index_at_589_nm_by_polarisation": {"across c": 2.53, "along c": 2.43}, "birefringence_at_long_wavelengths": 0.086, "birefringence_at_589_nm": 0.102, "abbe_number": 13, "onset_of_direct_absorption_at_1_per_μm_eV": 3.22, "onset_above_band_gap_eV": 0.26, "onset_of_direct_absorption_at_10_per_μm_eV": 3.84, "direct_absorption_at_589_nm_per_μm": 0, "efficiency_of_an_ideal_solar_cell_0.5_μm_thick_by_direct_absorption_percent": 3.0}, "ground_state": {"method": "r²SCAN+rVV10", "program": "dft", "energy_above_hull_meV_per_atom": 33, "magnetic_order": "none"}, "notes_on_the_results": {"notes": ["Every transition is moved up by 0.52 eV, which makes the least direct gap 3.00 eV, as in HSE06. The band gap in HSE06 is 2.96 eV, and without phonons nothing is absorbed between the two.", "The transition across r²SCAN+rVV10's least direct gap, at the zone-boundary point k = (0, 0, 1.5), is weak: its Kane energy 2|p|²/m is 0.78 eV, as a mean over polarisations (0.00 across c and 2.3 along c). The first transition at that point whose mean Kane energy is 1 eV or more lies 1.37 eV higher.", "Some polarisation reaches 1 per μm at 3.03 eV, and at 3.52 eV all of them do, a spread of 0.49 eV. By axis, it is first reached at 3.52 eV across c and 3.03 eV along c.", "Up to 10 eV, the mean ε₂, smoothed by 0.1 eV, has peaks of 13 at 5.8 eV and 1.7 at 8.4 eV.", "Sunlight (AM1.5G) offers 2.1 mA/cm² above the band gap of 2.96 eV, of which a film 500 nm thick on a mirror, with no reflection at its front, absorbs 1.2. With only the radiative loss of a perfect absorber with that gap, a film's efficiency would be 3.0%.", "Spin–orbit coupling, which is left out, narrows the least direct gap by 0.13 eV, and may move the onsets by as much.", "The remaining notes are on the crystal's structure and ground state.", "The crystal's relaxation began in space group C2/m with 12 atoms in the primitive cell, and ended within 0.03 Å of the higher symmetry of space group R-3m."]}, "run_times": {"this_property": ["HSE06 single point with band energies (12 atoms, 3×3×3 k-mesh, bands at 6 k-points): 33 s on 16 vCPUs (Intel Xeon).", "r²SCAN+rVV10 single point with independent-particle optics (12 atoms, 48 k-points, 12-point k-mesh for the optics, 121 bands, k·p interpolation between the k-points): 3.0 min on 4 vCPUs (Intel Xeon).", "r²SCAN+rVV10 single point with independent-particle optics (12 atoms, 48 k-points, 1 k-point for the optics, 24 empty bands): 61 s on 4 vCPUs (Intel Xeon).", "Together these used 25 vCPU-minutes."]}}